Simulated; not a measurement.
{"formula": "KEuGeS4", "space_group": "P2_1", "property": "magnetic ordering temperature, exchange couplings and magnons", "method": {"name": "r²SCAN+U (U = 5.4 eV on Eu) linear response, with a classical Monte Carlo", "program": "The DFT code and UppASD 6.0.2", "known_error": "Our tests had too few crystals with such spins to give its error."}, "notes": ["These values belong to the calculated collinear order, which may well not be the real one, and another order would have others.", "The spins are turned slightly, with all the electrons free to relax, and the energy is mapped on E = −Σ J e·e over pairs of unit vectors, so a positive J favours parallel spins.", "The response is on a k-mesh of 280 points, with 152 empty bands and a smearing of 0.1 eV.", "The Curie–Weiss temperature is much rougher than an ordering temperature, and can have the wrong sign where couplings compete.", "The remaining notes are on the crystal's structure and ground state.", "r²SCAN can make the volume of a compound of divalent Eu 5% too small. It also binds trivalent Eu too weakly, by about 0.6 eV for each Eu atom beyond its usual error, in our test against measurement."], "caution": "Some of these results are doubtful; see the notes after them.", "values": {"curie_temperature_K": null}, "structure": {"cell": {"a": 6.617, "b": 6.665, "c": 8.521, "beta": 107.71}, "sites": [["K", "2a", 0.2358, 0, 0.4363], ["Eu", "2a", 0.2658, 0.9743, 0.9426], ["Ge", "2a", 0.2807, 0.5188, 0.1831], ["S", "2a", 0.0742, 0.5728, 0.9283], ["S", "2a", 0.0842, 0.5246, 0.3478], ["S", "2a", 0.4739, 0.2568, 0.7704], ["S", "2a", 0.4785, 0.2459, 0.212]], "relaxed_in": "r²SCAN+rVV10", "starting_structure": "a measured one from the Crystallography Open Database"}, "ground_state": {"method": "r²SCAN+rVV10", "program": "dft", "energy_above_hull_meV_per_atom": 18, "magnetic_order": "ferromagnetic", "kind_of_order_is_decided_in_this_method": false}, "notes_on_the_results": {"notes": ["None of the figures below is given as a value, since its Eu has the moment of the trivalent ion, whose real orbital moment cancels its spin, so that the real crystal may lack the model's spins on Eu.", "In this calculation it has a gap of only 0.07 eV. That is judged on a k-mesh, between whose points so narrow a gap may close. Its spins are Eu 6.00 μB, with what they induce around them.", "The chief couplings in meV, each with the first atom's number of such neighbours: Eu–Eu +0.69 (2 at 4.45 Å), −0.41 (2 at 5.15 Å), +0.23 (2 at 6.62 Å), −0.82 (2 at 6.67 Å), +0.02 (2 at 9.06 Å), −0.08 (2 at 10.42 Å).", "All of one atom's couplings add up to: Eu −0.50 meV. The model fades them out between 7 and 14 Å, and each sum is of the faded ones, though the chief couplings are given whole. Couplings that aren't listed change these sums markedly.", "Cooled in UppASD, the model ends in a spiral or canted state, 1.3 meV per spin below this order. In that state the Eu–Eu pairs at 4.45 Å that are parallel in this order have a mean cosine of +0.12, and the Eu–Eu pairs at 6.67 Å that are parallel in this order have a mean cosine of −0.97.", "In a classical Monte Carlo (UppASD) the cooled state orders at 3.4 K, against 8.2 K in mean field. That state isn't the collinear order that was calculated. Couplings from small turns may not hold so far from the calculated order, so they suggest only that turning some spins would lower it. In one direction its order has next to no stiffness, since its layers or chains are hardly coupled or since couplings cancel, and a lone layer or chain of such spins never quite orders. So the Monte Carlo's figure is only an estimate: the temperature at which the order spreads across the finite sample that was simulated, or across one of its layers. Whether and where the real crystal orders would depend on its anisotropy and on quantum fluctuations, which are left out. The Curie–Weiss temperature is −2.0 K.", "In our tests this response put near neighbours' couplings up to about 4 meV too far in favour of the order that it started from. With couplings as weak as these, that can decide whether the order is stable, and raise its temperature and its magnons' energies and speeds.", "The remaining notes are on the crystal's structure and ground state.", "Its Eu has a moment of about 6 μB, which marks it as trivalent, or nearly so. The real trivalent ion has no moment in its ground state, since its orbital moment, which is left out here, cancels its spin. r²SCAN+rVV10 also puts its one empty majority-spin 4f level at or just above the Fermi level, which closes any real gap or makes it far too narrow.", "The magnetic order is undecided, since the lowest states are too close to rank with confidence.", "r²SCAN puts europium's filled 4f states too high, which often closes a gap, and then makes its magnetic order unreliable. In that functional the crystal's electrons nearly fill whole bands, so the real one may well be a semiconductor.", "r²SCAN+rVV10 can choose the wrong magnetic order in a metal."]}, "run_times": {"this_property": ["r²SCAN+U single point (14 atoms, 48 k-points, spin-polarised, light settings): 25 s on 4 vCPUs (AMD EPYC).", "r²SCAN+U single point with exchange couplings (14 atoms, 280 k-points, spin-polarised): 13 min on 32 vCPUs (AMD EPYC).", "UppASD, classical Heisenberg Monte Carlo temperature scan with the model's ground state (2 spins and 64 couplings per cell, supercells of some thousands of spins): 23 s on 16 vCPUs (Intel Xeon).", "Together these used 7.2 vCPU-hours."]}}